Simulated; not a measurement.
{"formula": "Tl2HgF4", "space_group": "Cmmm", "property": "electric field gradients and quadrupole couplings", "method": {"name": "r²SCAN", "program": "dft", "known_error": "These runs use's own PAW data, which differ from the ground state's."}, "notes": ["The gradients are for atoms at rest. Vzz is the tensor's principal value of largest size. A coupling is the size of eQVzz/h, for the isotope's tabulated quadrupole moment Q (Stone, IAEA, INDC(NDS)-0833, 2021). A site's number counts its element's sites in the structure's order.", "Spin–orbit coupling is left out, which can move the gradients at and beside Tl and Hg. In our tests it moved some heavy elements' by next to nothing, and Bi's in Bi₂Se₃ by over half.", "We haven't compared a gradient at Tl and Hg with measurement, so the known error doesn't cover it.", "The remaining notes are on the crystal's structure and ground state.", "Without spin–orbit coupling, the gap in r²SCAN of a halide of Tl or Pb is typically about 10% too narrow."], "values": {"sites": {"Tl": {"Vzz_1e21_V_per_m2": -10.5, "asymmetry": 0.35}, "Hg": {"Vzz_1e21_V_per_m2": 16.0, "asymmetry": 0.31, "Vzz_axis": "along a", "isotope": "201Hg", "quadrupole_coupling_size_MHz": 150, "highest_NQR_line_MHz": 76.2}, "F1": {"Vzz_1e21_V_per_m2": 4.47, "asymmetry": 0.73}, "F2": {"Vzz_1e21_V_per_m2": 6.87, "asymmetry": 0.14}}}, "structure": {"cell": {"a": 8.158, "b": 10.66, "c": 3.718}, "sites": [["Tl", "4e", 0.25, 0.25, 0], ["Hg", "2c", 0.5, 0, 0.5], ["F", "4g", 0.32, 0, 0], ["F", "4j", 0, 0.2886, 0.5]], "relaxed_in": "r²SCAN", "starting_structure": "a calculated one, made by putting other elements into a structure from the Materials Project or the Crystallography Open Database and relaxing it with the learned potential PET-OMat"}, "ground_state": {"method": "r²SCAN", "program": "dft", "energy_above_hull_meV_per_atom": 76, "magnetic_order": "none"}, "run_times": {"this_property": ["r²SCAN single point with electric field gradients (7 atoms, 240 k-points): 12 s on 4 vCPUs (Intel Xeon)."]}}